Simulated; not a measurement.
{"material": "amorphous Hf₀.₉Al₀.₁O₁.₁₉N₀.₅₁ on monolayer MoS₂", "family": "amorphous insulators on monolayer channels", "design": {"channel": "MoS2", "host": "Hf", "guest": "Al", "share": 0.1, "nitrogen": 0.3}, "what": "one periodic stack of amorphous Hf₀.₉Al₀.₁O₁.₁₉N₀.₅₁ and monolayer MoS₂, with two interfaces", "formula": "Al4Hf37Mo12H8N22O51S24", "method": "A stack is periodic, with one perfect trigonal prismatic sheet of 12 formula units between the two faces of a film of the insulator. The film was melted and quenched alone by the learned potential PET-MAD, with every mass set to 25 u, and four hydrogens on each face, which extra anions balance (two H₂O in an oxide). Restraints kept it within 21 Å, the anions apart, and each hydrogen on an anion near its face. That potential, with D3's dispersion, laid the sheet on the film and set the stack's height. Then r²SCAN+rVV10 relaxed its atoms for up to about eight steps at Γ, and r²SCAN at one other k-point lined up the sheet and the film's middle by the potentials at their atoms. The insulator's edges are medians over 6 cells of the glass alone, which PET-MAD quenched and r²SCAN relaxed. They are from PBE0 with 1/ε∞ of exact exchange, in one snapshot of PET-MAD's zero-point and 300 K vibrations. The sheet is cut from the 2H crystal, as r²SCAN+rVV10 relaxes that. Its edges are the free sheet's in HSE06, each moved as spin–orbit coupling moves r²SCAN's. The code is our DFT code, but for the crystal, the spin–orbit shifts and the glass's ε∞, which are VASP's.", "check_against_measurements": {"summary": "This method failed its check, against 20 barriers for holes by photoemission on MoS₂ and WS₂ of one or more layers. A change of insulator was 1.31 eV off (root mean square), where 0.5 was allowed and predicting no change gives 1.28. The values were 1.0 eV off, and the worst, one each of TiO₂ and ZnO, 2.5 eV. Three changes of channel on silica were 0.95 eV off, against 0.57. Six conduction edges by internal photoemission were from 0.4 eV too low to 1.4 eV too high. These figures are from before hydrogen was tethered to the anions in the melt. The channel's gap, which the barrier for electrons subtracts, is unchecked, as are the density, the permittivity and the bonds.", "properties": {}}, "caveats": ["The barriers rest on the dipoles of the film's faces, which the potential and the assumed amount of hydrogen set, and the standard errors leave that out. The potential feels no long-range field, and nothing keeps a film unpolarised. So a stack's barriers are for the film's middle, between faces whose own can differ by 2 eV. An insulator that is grown on a sheet may meet it quite differently, and its screening of the sheet's gap isn't included.", "A stack has a gap if r²SCAN gives it over 0.3 eV at its one k-point. The others are averaged in, and the mean is unsound if they are the majority.", "By our own rule, a cell is partly crystallised if its cations' strongest Bragg peak is over half a perfect crystal's. Glassy ones have 0.15 to 0.4 of it, and some lie between.", "The hybrid's gaps of these glasses can miss those of real films by about 2 eV either way. Silica's is 9.9 eV against a measured 8.9 (Afanas'ev and Stesmans, 2000).", "The quick quench leaves defects in some films, such as molecules of water, or silicon with under four anions."], "against_photoemission": "This very pair wasn't compared. In the check's HfO₂ on multilayer MoS₂, the barrier for holes is 0.19 eV above the median of 2 series of measurements (whose values span 0.2 eV). Nitrogen moves the valence edge, and this design may miss by another amount.", "this_stack": {"electron_barrier_ev": 1.644, "hole_barrier_ev": 0.648, "r2scan_gap_at_one_k_point_ev": 1.888}, "mean_of_all_stacks": {"electron_barrier_ev": 1.854, "hole_barrier_ev": 0.437, "percent_with_a_gap": 100.0}, "partly_crystallised": false, "strongest_bragg_peak_of_the_cations": 0.348, "closest_pair_across_without_hydrogen": {"atoms": "S–O", "angstrom": 2.76}, "hydrogens_on_no_anion": 0, "oxygens_with_two_or_more_hydrogens": 0, "quench_ps": 14.4, "structure_from_learned_potential": {"lattice_angstrom": [[11.0, 0.0, 0.0], [-5.5, 9.526, 0.0], [0.0, 0.0, 23.037]], "sites_fractional": [["Mo", 0.1894, 0.729, 0.0589], ["S", 0.8561, 0.3942, 0.9912], ["S", 0.8548, 0.394, 0.1261], ["Mo", 0.3574, 0.0622, 0.0585], ["S", 0.024, 0.7299, 0.9916], ["S", 0.023, 0.7305, 0.1255], ["Mo", 0.1906, 0.2298, 0.058], ["S", 0.8573, 0.8971, 0.9921], ["S", 0.8557, 0.8948, 0.1265], ["Mo", 0.3562, 0.5645, 0.0568], ["S", 0.0225, 0.2285, 0.9913], ["S", 0.0241, 0.2286, 0.1264], ["Mo", 0.5236, 0.8956, 0.0586], ["S", 0.1854, 0.5612, 0.9914], ["S", 0.1894, 0.5618, 0.1262], ["Mo", 0.524, 0.3958, 0.0569], ["S", 0.1905, 0.0619, 0.9912], ["S", 0.1935, 0.0659, 0.1266], ["Mo", 0.6903, 0.7294, 0.0583], ["S", 0.3561, 0.3966, 0.9896], ["S", 0.3596, 0.401, 0.1224], ["Mo", 0.8562, 0.0616, 0.0592], ["S", 0.5246, 0.7309, 0.9904], ["S", 0.5229, 0.7287, 0.1254], ["Mo", 0.6893, 0.2276, 0.0585], ["S", 0.3563, 0.8951, 0.9913], ["S", 0.3571, 0.8964, 0.1262], ["Mo", 0.8566, 0.5617, 0.0585], ["S", 0.5229, 0.2268, 0.9904], ["S", 0.5228, 0.23, 0.1257], ["Mo", 0.0236, 0.8966, 0.0591], ["S", 0.6912, 0.5632, 0.9903], ["S", 0.6892, 0.5618, 0.1255], ["Mo", 0.0215, 0.3942, 0.0592], ["S", 0.6904, 0.0617, 0.9913], ["S", 0.6895, 0.0618, 0.1264], ["O", 0.2946, 0.2181, 0.706], ["Hf", 0.2857, 0.8841, 0.7503], ["O", 0.4591, 0.4261, 0.3497], ["Hf", 0.3535, 0.2306, 0.3958], ["O", 0.0439, 0.3694, 0.4325], ["Hf", 0.2935, 0.8198, 0.5816], ["Hf", 0.5719, 0.0031, 0.672], ["O", 0.2471, 0.1289, 0.5557], ["O", 0.4567, 0.1829, 0.2909], ["O", 0.4621, 0.8122, 0.554], ["Hf", 0.9431, 0.3375, 0.3495], ["N", 0.1375, 0.9305, 0.2724], ["O", 0.0628, 0.5582, 0.3514], ["O", 0.7325, 0.159, 0.7236], ["N", 0.0817, 0.3738, 0.2774], ["O", 0.347, 0.8322, 0.6705], ["O", 0.5838, 0.8304, 0.6928], ["Hf", 0.3666, 0.1677, 0.6289], ["Hf", 0.6603, 0.4132, 0.465], ["O", 0.8462, 0.4373, 0.7389], ["Hf", 0.4072, 0.756, 0.3467], ["O", 0.1872, 0.1991, 0.457], ["O", 0.1661, 0.9854, 0.6549], ["Hf", 0.983, 0.1695, 0.4594], ["N", 0.6168, 0.3103, 0.6469], ["N", 0.6536, 0.7217, 0.5779], ["Hf", 0.9852, 0.6073, 0.6909], ["Hf", 0.6388, 0.2859, 0.7356], ["Hf", 0.9444, 0.5509, 0.5438], ["Hf", 0.0719, 0.0823, 0.7024], ["Hf", 0.0517, 0.9592, 0.3486], ["N", 0.768, 0.5679, 0.5345], ["O", 0.5809, 0.7222, 0.3505], ["Hf", 0.9566, 0.3247, 0.7321], ["O", 0.8017, 0.4236, 0.3939], ["Al", 0.9544, 0.595, 0.3963], ["O", 0.5413, 0.2295, 0.4044], ["N", 0.3157, 0.7694, 0.4214], ["O", 0.3546, 0.7686, 0.7811], ["O", 0.3408, 0.594, 0.6258], ["O", 0.4494, 0.0407, 0.6053], ["O", 0.113, 0.0936, 0.787], ["N", 0.251, 0.0126, 0.4085], ["O", 0.0273, 0.6137, 0.4647], ["Hf", 0.3095, 0.3365, 0.5273], ["Hf", 0.6238, 0.4876, 0.6045], ["Hf", 0.7893, 0.7575, 0.5033], ["Hf", 0.7522, 0.6767, 0.341], ["O", 0.8932, 0.8919, 0.7377], ["O", 0.8662, 0.9968, 0.5268], ["O", 0.3091, 0.5377, 0.3782], ["O", 0.3174, 0.3269, 0.2322], ["Hf", 0.7248, 0.953, 0.3812], ["N", 0.1219, 0.5268, 0.6996], ["N", 0.7169, 0.0761, 0.6006], ["O", 0.8431, 0.8907, 0.3271], ["Hf", 0.2424, 0.4212, 0.8275], ["N", 0.364, 0.5474, 0.5001], ["N", 0.0304, 0.2351, 0.6722], ["Hf", 0.6561, 0.9535, 0.5196], ["Hf", 0.6506, 0.2166, 0.5682], ["Hf", 0.3451, 0.194, 0.7992], ["O", 0.7096, 0.5128, 0.2917], ["O", 0.3062, 0.5894, 0.8736], ["N", 0.9654, 0.7386, 0.355], ["N", 0.3446, 0.4861, 0.7517], ["N", 0.0711, 0.7623, 0.7488], ["Hf", 0.2045, 0.5735, 0.455], ["Hf", 0.6427, 0.3217, 0.3239], ["Hf", 0.3456, 0.6485, 0.7128], ["O", 0.2673, 0.9079, 0.5129], ["N", 0.4032, 0.383, 0.613], ["O", 0.9902, 0.8383, 0.5386], ["Al", 0.0128, 0.845, 0.6161], ["O", 0.7759, 0.2671, 0.2997], ["Hf", 0.7328, 0.778, 0.6705], ["O", 0.9267, 0.9545, 0.6326], ["O", 0.1665, 0.5975, 0.5473], ["O", 0.9688, 0.9554, 0.4371], ["N", 0.2008, 0.185, 0.3282], ["O", 0.515, 0.3637, 0.7565], ["O", 0.6446, 0.8079, 0.4582], ["Al", 0.4296, 0.4189, 0.7036], ["O", 0.3129, 0.2994, 0.8571], ["O", 0.5412, 0.3064, 0.5416], ["O", 0.9367, 0.4346, 0.6151], ["N", 0.4531, 0.3823, 0.4602], ["N", 0.0786, 0.2844, 0.5479], ["Hf", 0.1483, 0.9926, 0.4869], ["Hf", 0.1003, 0.7281, 0.2875], ["N", 0.2945, 0.74, 0.2746], ["O", 0.9672, 0.5875, 0.2345], ["Hf", 0.9231, 0.1237, 0.5969], ["N", 0.8974, 0.7677, 0.868], ["O", 0.5986, 0.5747, 0.6835], ["Hf", 0.2807, 0.3869, 0.3047], ["O", 0.5578, 0.0652, 0.5006], ["O", 0.4542, 0.079, 0.7202], ["Hf", 0.1302, 0.4454, 0.6129], ["O", 0.9236, 0.1468, 0.3682], ["O", 0.8603, 0.6884, 0.6505], ["N", 0.7084, 0.6133, 0.4272], ["O", 0.2527, 0.9824, 0.8172], ["O", 0.0847, 0.7255, 0.6121], ["O", 0.5412, 0.2076, 0.8233], ["O", 0.7703, 0.0828, 0.4519], ["O", 0.7986, 0.3526, 0.513], ["Hf", 0.2823, 0.133, 0.2531], ["Hf", 0.4914, 0.5685, 0.4245], ["Hf", 0.0187, 0.878, 0.801], ["N", 0.5513, 0.9633, 0.3654], ["Hf", 0.4214, 0.9833, 0.4303], ["O", 0.0386, 0.3257, 0.805], ["Al", 0.4609, 0.6516, 0.5656], ["H", 0.8675, 0.5502, 0.2409], ["H", 0.3446, 0.7848, 0.2366], ["H", 0.094, 0.4609, 0.2561], ["H", 0.0374, 0.2947, 0.2475], ["H", 0.3332, 0.6775, 0.8541], ["H", 0.5398, 0.1304, 0.8436], ["H", 0.8828, 0.6746, 0.8829], ["H", 0.8419, 0.7977, 0.8935]]}, "structure_after_r2scan": {"lattice_angstrom": [[11.0, 0.0, 0.0], [-5.5, 9.526, 0.0], [0.0, 0.0, 23.037]], "sites_fractional": [["Mo", 0.1744, 0.7824, 0.0617], ["S", 0.8419, 0.4494, 0.9919], ["S", 0.8391, 0.4462, 0.127], ["Mo", 0.3424, 0.1158, 0.0609], ["S", 0.0099, 0.7829, 0.9936], ["S", 0.0064, 0.7814, 0.1289], ["Mo", 0.1761, 0.2833, 0.0612], ["S", 0.8426, 0.9486, 0.9927], ["S", 0.8407, 0.9487, 0.1284], ["Mo", 0.3412, 0.6165, 0.0592], ["S", 0.0099, 0.2828, 0.9927], ["S", 0.0078, 0.2825, 0.1281], ["Mo", 0.509, 0.9494, 0.0604], ["S", 0.1736, 0.6173, 0.9926], ["S", 0.175, 0.6145, 0.1282], ["Mo", 0.5075, 0.449, 0.0604], ["S", 0.1751, 0.1153, 0.9936], ["S", 0.1756, 0.1147, 0.1295], ["Mo", 0.6749, 0.7823, 0.0603], ["S", 0.3409, 0.4483, 0.9923], ["S", 0.3424, 0.4534, 0.1273], ["Mo", 0.8419, 0.1155, 0.0602], ["S", 0.5089, 0.7832, 0.992], ["S", 0.5078, 0.7819, 0.1279], ["Mo", 0.6742, 0.2813, 0.0593], ["S", 0.341, 0.9487, 0.9933], ["S", 0.3431, 0.9497, 0.1292], ["Mo", 0.8416, 0.6154, 0.0605], ["S", 0.5065, 0.2817, 0.9922], ["S", 0.5101, 0.2833, 0.1281], ["Mo", 0.0081, 0.9481, 0.0612], ["S", 0.6746, 0.6154, 0.9927], ["S", 0.6745, 0.6154, 0.1284], ["Mo", 0.008, 0.4493, 0.0602], ["S", 0.6751, 0.1147, 0.9919], ["S", 0.6756, 0.1163, 0.128], ["O", 0.2943, 0.1996, 0.7068], ["Hf", 0.2836, 0.8671, 0.7473], ["O", 0.4718, 0.4158, 0.349], ["Hf", 0.3625, 0.2187, 0.3954], ["O", 0.0526, 0.3559, 0.4319], ["Hf", 0.2955, 0.803, 0.5807], ["Hf", 0.5753, 0.9862, 0.6705], ["O", 0.254, 0.1119, 0.5563], ["O", 0.4698, 0.1706, 0.2853], ["O", 0.4656, 0.7954, 0.5552], ["Hf", 0.9526, 0.3237, 0.349], ["N", 0.147, 0.9223, 0.2716], ["O", 0.069, 0.5443, 0.3477], ["O", 0.732, 0.1387, 0.7238], ["N", 0.093, 0.3598, 0.2775], ["O", 0.3491, 0.8141, 0.6693], ["O", 0.5867, 0.8141, 0.6923], ["Hf", 0.373, 0.1508, 0.6306], ["Hf", 0.6696, 0.4001, 0.4628], ["O", 0.8471, 0.4171, 0.7385], ["Hf", 0.416, 0.7416, 0.3464], ["O", 0.1961, 0.1853, 0.4571], ["O", 0.1702, 0.965, 0.6555], ["Hf", 0.9922, 0.1573, 0.4598], ["N", 0.6213, 0.2927, 0.6469], ["N", 0.6576, 0.7033, 0.5781], ["Hf", 0.9835, 0.5855, 0.6902], ["Hf", 0.6393, 0.2664, 0.7356], ["Hf", 0.9497, 0.5341, 0.5421], ["Hf", 0.0745, 0.063, 0.702], ["Hf", 0.0592, 0.9505, 0.3474], ["N", 0.7743, 0.5527, 0.534], ["O", 0.5913, 0.7104, 0.3504], ["Hf", 0.957, 0.3035, 0.7322], ["O", 0.8105, 0.4108, 0.3923], ["Al", 0.9639, 0.5823, 0.394], ["O", 0.5496, 0.2175, 0.4019], ["N", 0.3236, 0.7527, 0.4211], ["O", 0.3503, 0.7508, 0.78], ["O", 0.3443, 0.5743, 0.6264], ["O", 0.4534, 0.0239, 0.604], ["O", 0.1113, 0.0739, 0.787], ["N", 0.2585, 0.0005, 0.4081], ["O", 0.0335, 0.5968, 0.463], ["Hf", 0.3237, 0.3204, 0.5276], ["Hf", 0.6325, 0.4745, 0.6053], ["Hf", 0.7976, 0.7441, 0.5032], ["Hf", 0.7604, 0.6631, 0.3398], ["O", 0.8932, 0.8721, 0.7373], ["O", 0.8667, 0.975, 0.528], ["O", 0.3185, 0.5238, 0.3781], ["O", 0.3358, 0.3218, 0.23], ["Hf", 0.7335, 0.9386, 0.3812], ["N", 0.1225, 0.5073, 0.6989], ["N", 0.7201, 0.0604, 0.5996], ["O", 0.8512, 0.8776, 0.3263], ["Hf", 0.2391, 0.4027, 0.8274], ["N", 0.3703, 0.5306, 0.5007], ["N", 0.0316, 0.2152, 0.6723], ["Hf", 0.6589, 0.9356, 0.5192], ["Hf", 0.6526, 0.2006, 0.5666], ["Hf", 0.3434, 0.177, 0.7988], ["O", 0.7239, 0.5005, 0.2903], ["O", 0.2904, 0.5675, 0.8749], ["N", 0.9763, 0.729, 0.3537], ["N", 0.3432, 0.467, 0.7523], ["N", 0.0692, 0.7433, 0.7476], ["Hf", 0.2117, 0.5577, 0.4555], ["Hf", 0.6529, 0.3076, 0.3219], ["Hf", 0.3459, 0.6305, 0.7129], ["O", 0.2729, 0.8919, 0.5115], ["N", 0.4081, 0.3646, 0.6151], ["O", 0.9972, 0.8236, 0.539], ["Al", 0.0155, 0.8256, 0.6165], ["O", 0.7852, 0.2506, 0.2994], ["Hf", 0.7341, 0.7607, 0.6709], ["O", 0.9313, 0.936, 0.6328], ["O", 0.1722, 0.5815, 0.5468], ["O", 0.9749, 0.9395, 0.4378], ["N", 0.2152, 0.1762, 0.326], ["O", 0.5149, 0.3441, 0.756], ["O", 0.6488, 0.7894, 0.4586], ["Al", 0.4312, 0.4024, 0.7033], ["O", 0.3114, 0.2836, 0.857], ["O", 0.5447, 0.2938, 0.5416], ["O", 0.941, 0.418, 0.6134], ["N", 0.4636, 0.3704, 0.4594], ["N", 0.0814, 0.2658, 0.5476], ["Hf", 0.1544, 0.9779, 0.4868], ["Hf", 0.1096, 0.7207, 0.2862], ["N", 0.3044, 0.7307, 0.2743], ["O", 0.9781, 0.595, 0.2284], ["Hf", 0.9266, 0.1052, 0.5965], ["N", 0.8838, 0.7459, 0.865], ["O", 0.6016, 0.558, 0.6848], ["Hf", 0.2965, 0.3788, 0.3027], ["O", 0.563, 0.0488, 0.4996], ["O", 0.4541, 0.0634, 0.7168], ["Hf", 0.1337, 0.4273, 0.6124], ["O", 0.9346, 0.1327, 0.3682], ["O", 0.8603, 0.6675, 0.6497], ["N", 0.7184, 0.5998, 0.426], ["O", 0.251, 0.9635, 0.8148], ["O", 0.0871, 0.7066, 0.6117], ["O", 0.5372, 0.1841, 0.8226], ["O", 0.779, 0.0663, 0.4524], ["O", 0.8019, 0.3366, 0.5115], ["Hf", 0.2928, 0.1238, 0.2509], ["Hf", 0.5002, 0.5573, 0.4249], ["Hf", 0.0175, 0.8581, 0.8004], ["N", 0.5585, 0.9472, 0.3668], ["Hf", 0.4248, 0.9657, 0.43], ["O", 0.0355, 0.3035, 0.8056], ["Al", 0.4648, 0.6351, 0.5665], ["H", 0.879, 0.5499, 0.2391], ["H", 0.3597, 0.7901, 0.2394], ["H", 0.1062, 0.447, 0.2561], ["H", 0.047, 0.2795, 0.2483], ["H", 0.3191, 0.6562, 0.8555], ["H", 0.5351, 0.1071, 0.8433], ["H", 0.8641, 0.6511, 0.88], ["H", 0.817, 0.7702, 0.8854]]}, "definitions": "The barrier for holes is the channel's valence edge less the insulator's, and that for electrons is the insulator's conduction edge less the channel's. By our own rule, the glass's valence edge passes over one filled level for every 20 anions, which in oxides usually puts it 0.2 to 0.7 eV under the highest, and with nitrogen can put it further. Its conduction edge passes over up to as many empty levels that are spread over fewer than ten atoms.", "run_times": ["r²SCAN and HSE06 on the channel in our DFT code, 2 runs (3 to 12 atoms): 8 to 30 s each on 16 vCPUs (AMD EPYC, Intel Xeon).", "melt, quench and vibrations of the glass with PET-MAD, 6 runs (105 atoms): 884 to 3,028 s each on 4 vCPUs (AMD EPYC, Intel Xeon).", "r²SCAN relaxation of the glass in our DFT code, 6 runs (105 atoms): 165 to 512 s each on 16 vCPUs (AMD EPYC, Intel Xeon).", "levels of the glass in our DFT code, once with HSE06 and twice with dielectric-dependent PBE0, 6 runs (105 atoms): 536 to 952 s each on 16 vCPUs (AMD EPYC, Intel Xeon).", "melt and quench of the film with PET-MAD, 16 runs (122 atoms): 1,009 to 1,799 s each on 4 vCPUs (AMD EPYC, Intel Xeon).", "relaxation of the sheet on the film with PET-MAD and D3, 16 runs (158 atoms): 444 to 797 s each on 4 vCPUs (AMD EPYC).", "r²SCAN+rVV10 relaxation of the stack in our DFT code, 16 runs (158 atoms): 113 to 190 s each on 16 vCPUs (AMD EPYC, Intel Xeon)."]}